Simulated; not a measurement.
{"formula": "Mg2Au", "space_group": "Pnma", "property": "surface energy and work function", "of": {"face": "(2 1 0)", "termination": "MgAu, with Mg at 0.24 Å beneath it as cut"}, "method": {"name": "r²SCAN on a slab", "program": "dft", "known_error": "In our r²SCAN tests, work functions were 0.2 eV too low on average and up to 0.7 (37 faces of 16 crystals), and five elements' mean surface energies within 21% of measurement; compounds' are untested."}, "notes": ["The surface stress is rough: in our test on one face of a metal, it went from 0.8 to 1.9 N/m with the mesh and the thickness.", "The cut breaks 22.1 Mg–Au (2.75 to 3.42 Å) and 19.9 Mg–Mg (3.07 to 3.25 Å) bonds per nm², for the two new faces together.", "The slab is bare and stoichiometric. A learned potential (PET-OMat) chose its cut and starting positions, from which r²SCAN relaxed it. A reconstruction may have been missed, and no other thickness was tried.", "The values leave out spin–orbit coupling."], "structure": {"cell": {"a": 6.098, "b": 4.448, "c": 8.4}, "sites": [["Mg", "4c", 0.0387, 0.25, 0.2], ["Mg", "4c", 0.1712, 0.25, 0.562], ["Au", "4c", 0.227, 0.25, 0.8841]], "relaxed_in": "r²SCAN", "starting_structure": "a measured one from the Crystallography Open Database", "slab": {"atoms": 60, "thickness_A": 12.6, "surface_cell": {"a": 8.4, "b": 10.78, "gamma": 90.0}}}, "values": {"surface_energy_J_per_m2": 0.87, "work_function_eV": 3.96, "tensile_surface_stress_averaged_over_directions_N_per_m": 1.3, "outer_atoms_move_out_from_slab_middle_A": {"Mg": -0.1, "Au": 0.08}}, "ground_state": {"method": "r²SCAN", "program": "dft", "energy_above_hull_meV_per_atom": 0, "magnetic_order": "none"}, "run_times": {"this_property": ["The learned potential PET-OMat, first guess at the structure, which DFT may not use (12 atoms): 13 s on 4 vCPUs (AMD EPYC).", "The learned potential PET-OMat, screening and relaxations of candidate slabs, 3 runs (at most 112 atoms): from 56 s (1 face) to 4.5 min (14 faces) on 16 vCPUs (AMD EPYC), summing to 6.4 min.", "r²SCAN relaxation in a fixed cell, 4 runs (cell with vacuum): from 22 s (24 atoms, 54 k-points, 3 steps) to 1.9 min (60 atoms, 20 k-points, 4 steps) on 16 vCPUs (AMD EPYC), summing to 3.2 min.", "r²SCAN single point, 7 runs: from 18 s (12 atoms, 936 k-points) to 1.7 min (60 atoms, 42 k-points, cell with vacuum) on 16 vCPUs (AMD EPYC), summing to 4.5 min.", "Together these used 3.8 vCPU-hours.", "These runs were for 4 cuts of its faces together."]}}